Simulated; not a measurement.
{"formula": "ScRhAl5", "space_group": "P4/mmm", "property": "optical response and colour of a metal", "method": {"name": "r²SCAN", "program": "dft", "known_error": "In our tests on 21 metals, its reflectance near 633 nm missed the measured one by 4 percentage points in the median, but by 19 to 28 in copper, TiN and AuAl₂, and in an earlier test by 38 in VN."}, "notes": ["The spectrum is that of independent particles, without local fields or spin–orbit coupling. The free electrons' damping isn't calculated, but taken as 0.1 eV. The transitions between bands are smeared by 0.1 eV, and their lifetimes, which would smooth peaks and dips, are left out.", "A reflectance is a flat surface's at normal incidence, and the colour is that of its mirror reflection in daylight. They and ε are means over polarisations. The film is free-standing and has that mean ε, and the sunlight is AM1.5G. The sphere is far smaller than the wavelength, and a value for a range is a mean over photon energy.", "The lowest plasmon is taken as the first energy at which ε₁ rises through zero with an ε₂ under 2, or under 5 if that zero is sharp. The strongest peak of energy loss can lie far higher. Over 8 eV ε₁ often grazes zero, so the plasmon can be many eV wide, and another zero could have counted. Its energy hasn't been tested against measurement."], "structure": {"cell": {"a": 4.194, "c": 6.712}, "sites": [["Sc", "1a", 0, 0, 0], ["Rh", "1b", 0, 0, 0.5], ["Al", "1c", 0.5, 0.5, 0], ["Al", "4i", 0, 0.5, 0.2973]], "relaxed_in": "r²SCAN", "starting_structure": "a calculated one from the Open Quantum Materials Database"}, "values": {"unscreened_plasma_energy_of_free_electrons_eV": 4.93, "least_unscreened_plasma_energy_over_polarisations_eV": 4.06, "polarisation_of_plasmon_and_onset": "across c", "lowest_plasmon_eV": 16.59, "interband_onset_eV": null, "reflectance_percent": {"450 nm": 50, "550 nm": 53, "633 nm": 54, "650 nm": 54}, "permittivity_at_633_nm": {"ε1": 2.5, "ε2": 22}, "interband_ε2": {"0.5 eV": 26, "0.75 eV": 22, "1 eV": 16, "1.25 eV": 15, "1.5 eV": 22, "2 eV": 22, "3 eV": 15, "5 eV": 9.0}, "colour_CIELAB": {"L*": 78, "a*": -1, "b*": 3, "C*": 3}, "sunlight_absorbed_by_an_opaque_piece_percent": 44, "daylight_through_a_10_nm_film_percent": 22, "width_of_hyperbolic_range_eV": 0.0, "absorption_of_a_small_sphere_in_water_um2_per_um3": {"400 to 700 nm": 15, "700 to 1350 nm": 6.0}, "mean_interband_ε2_from_800_to_2500_nm": 19}, "ground_state": {"method": "r²SCAN", "program": "dft", "energy_above_hull_meV_per_atom": 0, "magnetic_order": "none"}, "notes_on_the_results": {"notes": ["The free electrons' plasma energy is 4.93 eV (5.3 across c and 4.1 along c). The plasmon is given for light polarised across c, where the crystal conducts best. That polarisation's ε₁ first rises through zero at 1.19 eV, but with an ε₂ of 14 that is too damped to count as a plasmon. The lowest zero that is sharp, or has little loss, is the plasmon at 16.59 eV.", "Up to 8 eV, the mean ε₂ of the transitions between bands has local peaks of 24 at 1.7 eV and 16 at 4.3 eV. For light polarised across c, the ε₂ of the transitions between bands is already over 1 at 0.3 eV, the lowest energy that is looked at, so no onset is given. A clear window, in which it stays under 1 just above the plasmon, is looked for only where the plasmon lies under 5 eV.", "Between 0.5 and 5 eV, a small sphere of it in water absorbs with its most prominent peak at 1.16 eV, where its cross-section for each volume is 7.6 μm² per μm³ and ε is −2.1 + 14i for the polarisation that absorbs most. By 5 eV that cross-section has risen further, to 58. The sphere's plasmon needs ε₁ near −3.5 and a small ε₂.", "From 3.38 eV to 4.22 eV, ε₁ is negative for one polarisation and positive for another, and that is the widest of several such stretches. But to count as hyperbolic it has to be larger in size than ε₂ in both, and no such range is 0.05 eV wide. Within that stretch it comes nearest at 3.69 eV, where ε is 3.4 + 10i across c and −3.9 + 12i along c."]}, "run_times": {"this_property": ["r²SCAN single point with independent-particle optics (7 atoms, 512 k-points, 46 empty bands, k·p interpolation between the k-points): 3.8 min on 4 vCPUs (AMD EPYC)."]}}